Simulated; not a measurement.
{"formula": "TeSeO4", "space_group": "Cc", "property": "lattice thermal conductivity", "of": {"temperature_K": 600}, "method": {"name": "the phonons' Boltzmann equation by relaxation times, with three-phonon and isotope scattering, and wave-like tunnelling between branches, on forces from r²SCAN", "program": "The DFT code and phono3py 4.13, with our own scripts for the force constants", "known_error": "In our tests near 300 K, some in PBEsol, crystals that were too anharmonic for this method or had imaginary modes came out at 0.3 to 4 times the measured value."}, "notes": ["The values leave out spin–orbit coupling.", "The remaining notes are on the crystal's structure and ground state.", "The gap in r²SCAN is typically 20 to 30% too narrow, by our tests.", "With spin–orbit coupling a gap in r²SCAN is usually too narrow, so it needn't be nearer the real one than the gap without."], "caution": "Some of these results are doubtful; see the notes after them.", "structure": {"cell": {"a": 8.078, "b": 12.558, "c": 4.462, "beta": 123.4}, "sites": [["Te", "4a", 0, 0.1107, 0], ["Se", "4a", 0.0014, 0.3777, 0.2583], ["O", "4a", 0.1881, 0.3902, 0.1809], ["O", "4a", 0.3146, 0.1068, 0.3123], ["O", "4a", 0.498, 0.4528, 0.885], ["O", "4a", 0.4988, 0.2544, 0.8238]], "relaxed_in": "r²SCAN", "starting_structure": "a measured one from the Crystallography Open Database"}, "values": {"conductivity_W_per_m_K": null}, "ground_state": {"method": "r²SCAN", "program": "dft", "energy_above_hull_meV_per_atom": 0, "magnetic_order": "none"}, "notes_on_the_results": {"notes": ["The conductivity isn't settled, since the fitted force constants give an imaginary phonon, of 7i cm⁻¹, which may be the fit's error or a real instability.", "With the imaginary modes simply left out, phono3py gives 1.3 W/(m K) at 600 K, as a mean over directions, with principal values from 0.68 to 2.2. That is by relaxation times and tunnelling, and without four-phonon scattering. It may be far off, and counts as no value. In our test in DFT, five real crystals with modes of up to 110i cm⁻¹ came out at 0.3 to 1.9 times their measured conductivities.", "In its harmonic spectrum, by frozen waves, a mode at Γ or on the zone's boundary is too soft, beside the calculation's noise, to be sure of its frequency or that it's real.", "The remaining notes are on the crystal's structure and ground state.", "The crystal's structure is within 0.1 Å of space group Ima2.", "The crystal's relaxation began in space group P1 with 12 atoms in the primitive cell, and ended within 0.03 Å of the higher symmetry of space group Cc."]}, "run_times": {"this_property": ["Drawing of randomly displaced supercells: 2 s on 4 vCPUs (AMD EPYC).", "r²SCAN single point, 110 runs: from 6 s (36 atoms, 3 k-points) to 21 s (60 atoms, 4 k-points) on 4 vCPUs (AMD EPYC), summing to 26 min.", "r²SCAN single point, 36 runs: from 6 s (48 atoms, 2×2×2 k-mesh) to 13 s (36 atoms, 18 k-points) on 16 vCPUs (AMD EPYC), summing to 5.5 min.", "r²SCAN DFPT permittivity and Born charges with their ground state (12 atoms, 45 k-points, 256-point k-mesh for the density and further k-points of its own for the field's response): 44 s on 16 vCPUs (AMD EPYC).", "phono3py and FourPhonon, phonon Boltzmann transport with three-phonon scattering and randomly sampled four-phonon processes, after a fit of force constants to given forces, unfinished (12 atoms, 770 three-phonon q-points): 3.3 min on 16 vCPUs (Intel Xeon).", "phono3py, phonon Boltzmann transport by relaxation times with three-phonon scattering, after a fit of force constants to given forces (12 atoms, 770 q-points): 6.1 min on 16 vCPUs (Intel Xeon).", "Together these used 5.9 vCPU-hours."]}}